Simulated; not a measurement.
{"formula": "Zr6C3O2", "space_group": "C2/m", "property": "optical response and colour of a metal", "method": {"name": "r²SCAN", "program": "dft", "known_error": "In our tests on 21 metals, its reflectance near 633 nm missed the measured one by 4 percentage points in the median, but by 19 to 28 in copper, TiN and AuAl₂, and in an earlier test by 38 in VN."}, "notes": ["The spectrum is that of independent particles, without local fields or spin–orbit coupling. The free electrons' damping isn't calculated, but taken as 0.1 eV. The transitions between bands are smeared by 0.1 eV, and their lifetimes, which would smooth peaks and dips, are left out.", "A reflectance is a flat surface's at normal incidence, and the colour is that of its mirror reflection in daylight. They and ε are means over polarisations. The film is free-standing and has that mean ε, and the sunlight is AM1.5G. The sphere is far smaller than the wavelength, and a value for a range is a mean over photon energy.", "The lowest plasmon is taken as the first energy at which ε₁ rises through zero with an ε₂ under 2, or under 5 if that zero is sharp. The strongest peak of energy loss can lie far higher. Over 8 eV ε₁ often grazes zero, so the plasmon can be many eV wide, and another zero could have counted. Its energy hasn't been tested against measurement."], "structure": {"cell": {"a": 5.715, "b": 9.884, "c": 5.693, "beta": 109.53}, "sites": [["Zr", "4i", 0.2482, 0, 0.7676], ["Zr", "8j", 0.2426, 0.1708, 0.2394], ["C", "2a", 0, 0, 0], ["C", "4g", 0, 0.3332, 0], ["O", "4h", 0, 0.1653, 0.5]], "relaxed_in": "r²SCAN", "starting_structure": "a calculated one from the Alexandria database"}, "values": {"unscreened_plasma_energy_of_free_electrons_eV": 3.46, "least_unscreened_plasma_energy_over_polarisations_eV": 2.83, "polarisation_of_plasmon_and_onset": "in the direction in which the crystal conducts best", "lowest_plasmon_eV": 16.57, "interband_onset_eV": null, "reflectance_percent": {"450 nm": 45, "550 nm": 52, "633 nm": 57, "650 nm": 57}, "permittivity_at_633_nm": {"ε1": -4.2, "ε2": 14}, "interband_ε2": {"0.5 eV": 62, "0.75 eV": 51, "1 eV": 43, "1.25 eV": 31, "1.5 eV": 23, "2 eV": 14, "3 eV": 8.2, "5 eV": 6.7}, "plasmonic_quality_−ε1/ε2_at_633_nm": 0.3, "colour_CIELAB": {"L*": 77, "a*": 1, "b*": 7, "C*": 8}, "sunlight_absorbed_by_an_opaque_piece_percent": 42, "daylight_through_a_10_nm_film_percent": 34, "width_of_hyperbolic_range_eV": 0.0, "absorption_of_a_small_sphere_in_water_um2_per_um3": {"400 to 700 nm": 23, "700 to 1350 nm": 5.3}, "mean_interband_ε2_from_800_to_2500_nm": 41}, "ground_state": {"method": "r²SCAN", "program": "dft", "energy_above_hull_meV_per_atom": 0, "magnetic_order": "none"}, "notes_on_the_results": {"notes": ["The free electrons' plasma energy is 3.46 eV (3.9 along a, 3.5 along b and 2.8 perpendicular to the ab plane). The plasmon is given for light polarised in the direction in which the crystal conducts best. That polarisation's ε₁ first rises through zero at 3.01 eV, but with an ε₂ of 7.6 that is too damped to count as a plasmon. The lowest zero that is sharp, or has little loss, is the plasmon at 16.57 eV.", "Up to 8 eV, the mean ε₂ of the transitions between bands has a local peak of 8.2 at 7.0 eV. For light polarised in the direction in which the crystal conducts best, the ε₂ of the transitions between bands is already over 1 at 0.3 eV, the lowest energy that is looked at, so no onset is given. A clear window, in which it stays under 1 just above the plasmon, is looked for only where the plasmon lies under 5 eV.", "At 633 nm, by axis, ε is −9.1 + 13i along b, −5.9 + 14i at 5° from a and 2.3 + 16i nearly perpendicular to the ab plane. Depending on the polarisation, the reflectance runs from 48 to 64%, a contrast of 17 points by the unrounded values.", "The absorption of a small sphere of it in water has no strong, clear peak between 0.5 and 5 eV. The sphere's plasmon needs ε₁ near −3.5 and a small ε₂.", "From 1.14 eV to 2.67 eV, ε₁ is negative for one polarisation and positive for another, and that is the widest of several such stretches. But to count as hyperbolic it has to be larger in size than ε₂ in both, and no such range is 0.05 eV wide. Within that stretch it comes nearest at 2.40 eV, where ε is −4.1 + 9.0i along b and 2.9 + 15i perpendicular to the ab plane."]}, "run_times": {"this_property": ["r²SCAN single point with independent-particle optics (11 atoms, 448 k-points, 78 empty bands): 15 min on 16 vCPUs (AMD EPYC)."]}}